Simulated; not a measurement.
{"material": "amorphous Zn₇₆In₂₄ oxide", "family": "amorphous oxide semiconductors", "design": {"base": "Zn", "second": "In", "second_percent": 24, "third": null, "third_percent": 0, "fourth": null, "fourth_percent": 0}, "nominal_atomic_percent": {"In": 11.32, "O": 52.83, "Zn": 35.85}, "method": "One cell of this glass, which learned potentials quenched from the melt and DFT then relaxed. One cell's values scatter about the glass's. Springs kept the hot anions from pairing. So fast a quench leaves more disorder than a real glass has, and the composition may really crystallise or unmix. VASP then calculated the cells in r²SCAN+rVV10 at one k-point, without spin. A cell counts as relaxed if no force is over 0.15 eV/Å. A learned potential proposes how the ions follow a strain or a field, and directions in which it slides are pinned. That can leave one cell's modulus a fifth too high. The moduli are Voigt's averages, an upper bound. Neighbours are counted within 1.32 times the cation's usual distance to its three nearest anions, and their means are over the cations. The mean bond length averages each kind of bond's median. The formation energy is from the elements' crystals and molecules, whose runs had their own cutoff and k-meshes, with no correction. The electrons' responses are plain r²SCAN's. ε∞ is from our DFT code, by perturbation theory on a 3×3×3 mesh, with the cells as VASP had relaxed them. The ions' part of κ is VASP's, with Born charges from a finite field at one k-point. The spectrum is VASP's, of independent electrons on a 3×3×3 mesh, with the empty bands raised by HSE06's shift. Tauc's line is fitted where α is 30,000 to 200,000 per cm, and no gap is given where it ends well below the cells' lowest transitions. The index is at 633 nm, from our DFT code's ε∞, with that spectrum's dispersion.", "check_against_measurements": {"summary": "Against measurements on dense films and bulk glasses of oxides and oxynitrides, this method's mean error, and its root-mean-square error in a change, were: density 1% low and 5% (45 cases); Young's modulus 18% low and 21% (29 cases); index 1% high and 3% (34 cases); dielectric constant κ 3% low and 37% (76 cases); Tauc gap 13% low and 23% (31 cases, and 1 with no value). Over amorphous materials of all sorts, they were 1% high and 2% for 50 bond lengths, and 1% high and 13% for 53 coordination numbers. No formation energy or thermal conductivity was compared. Those cases had ε∞ from VASP's finite field at one k-point, so the index and κ with our DFT code's ε∞ haven't been compared with measurements.", "properties": {"density": {"bar": "met", "least_change_taken_as_resolved": "12%"}, "Young's modulus": {"bar": "missed, with an error in a change of 21% (23% among films), against a bar of 11% and 64% for predicting no change", "least_change_taken_as_resolved": "26%"}, "refractive index": {"bar": "missed, with an error in a change of 4.1% among films, against a bar of 3.5% and 19% for predicting no change", "least_change_taken_as_resolved": "7%"}, "dielectric constant κ": {"bar": "missed, with an error in a change of 37% (45% among films), against a bar of 15% and 90% for predicting no change", "least_change_taken_as_resolved": "57%"}, "mean bond length": {"bar": "missed, with an error in a change of 2.7% among films, against a bar of 2% and 22% for predicting no change", "least_change_taken_as_resolved": "4%"}, "mean coordination number": {"bar": "missed, with an error in a change of 13% (15% among films), against a bar of 10% and 69% for predicting no change", "least_change_taken_as_resolved": "17%"}}}, "atoms_in_the_cell": {"In": 10, "O": 50, "Zn": 35}, "density_g_per_cm3": 5.991, "youngs_modulus_gpa": 97.054, "mean_coordination": 4.4, "mean_bond_length_angstrom": 2.024, "formation_energy_ev_per_atom": -1.574, "static_dielectric_constant": 14.102, "refractive_index": 2.306, "bulk_modulus_gpa": 108.751, "shear_modulus_gpa": 35.912, "electronic_dielectric_constant": 4.634, "hse06_gap_between_levels_at_gamma_ev": 2.007, "failures": [], "structure_from_the_learned_potential": {"cubic_cell_side_angstrom": 10.589, "positions_angstrom": {"In": [[4.052, 6.572, 10.245], [0.669, 7.635, 5.405], [2.46, 2.048, 3.825], [5.469, 4.089, 7.746], [7.629, 2.844, 5.071], [0.36, 4.622, 3.874], [10.486, 9.979, 8.126], [0.021, 2.266, 6.596], [4.625, 9.718, 8.568], [6.276, 3.769, 0.316]], "O": [[1.197, 3.302, 2.402], [6.734, 1.471, 6.724], [0.576, 0.303, 10.171], [4.145, 10.002, 6.572], [4.432, 5.331, 6.432], [10.344, 5.971, 2.303], [5.816, 7.317, 0.513], [6.577, 9.698, 4.909], [1.37, 8.792, 6.964], [10.213, 6.356, 6.703], [1.433, 0.898, 7.354], [6.324, 4.352, 4.111], [9.343, 1.177, 8.181], [8.595, 8.317, 0.74], [9.567, 2.694, 0.661], [3.835, 0.647, 9.855], [7.11, 6.995, 6.062], [4.835, 2.608, 1.298], [9.203, 1.366, 5.281], [9.839, 8.628, 4.167], [6.563, 9.215, 8.855], [9.003, 4.462, 4.451], [3.544, 3.886, 3.679], [10.359, 3.691, 8.167], [2.883, 6.259, 1.487], [2.606, 8.696, 4.374], [8.086, 6.272, 8.846], [0.184, 8.318, 9.383], [5.737, 9.8, 1.842], [3.301, 8.55, 9.649], [1.365, 3.337, 5.342], [1.285, 0.438, 4.421], [2.359, 0.869, 1.826], [0.115, 5.656, 10.231], [7.571, 7.181, 3.185], [4.089, 2.582, 7.259], [9.702, 0.279, 2.115], [1.28, 8.731, 1.423], [7.071, 3.225, 9.107], [4.469, 1.285, 4.222], [4.872, 7.292, 3.926], [8.864, 9.143, 6.954], [4.955, 4.787, 9.699], [7.133, 0.814, 0.017], [7.11, 1.895, 3.125], [7.431, 4.211, 6.716], [7.732, 4.967, 1.159], [1.884, 2.892, 9.819], [2.579, 6.026, 8.821], [1.785, 6.026, 4.548]], "Zn": [[9.719, 4.588, 0.916], [2.245, 10.229, 5.97], [4.901, 1.254, 6.125], [0.465, 1.586, 1.491], [0.998, 6.865, 0.892], [1.912, 9.773, 2.935], [6.082, 0.249, 3.443], [2.697, 4.506, 2.083], [2.273, 9.966, 0.092], [7.922, 8.265, 4.828], [5.255, 2.967, 3.277], [8.562, 5.678, 6.032], [7.711, 5.257, 3.104], [10.156, 9.485, 0.571], [8.519, 4.325, 8.38], [1.34, 4.623, 9.067], [3.068, 2.209, 0.532], [7.478, 1.359, 8.71], [4.718, 8.854, 5.068], [5.269, 0.71, 0.701], [3.036, 7.032, 3.378], [10.445, 2.138, 9.57], [5.692, 5.936, 5.134], [7.518, 7.899, 7.759], [7.876, 0.015, 6.266], [9.989, 6.717, 8.642], [5.91, 7.858, 2.374], [2.953, 4.588, 5.56], [7.017, 9.36, 0.214], [9.952, 0.057, 4.014], [2.773, 1.869, 8.397], [8.233, 1.481, 1.549], [7.599, 6.666, 0.08], [9.321, 7.662, 2.479], [1.889, 7.724, 8.471]]}}, "structure_relaxed_by_dft": {"cubic_cell_side_angstrom": 10.55, "positions_angstrom": {"In": [[4.046, 6.554, 10.201], [0.685, 7.602, 5.384], [2.449, 2.036, 3.804], [5.455, 4.079, 7.724], [7.591, 2.829, 5.058], [0.369, 4.605, 3.872], [10.445, 9.944, 8.088], [0.008, 2.261, 6.559], [4.617, 9.694, 8.533], [6.253, 3.747, 0.326]], "O": [[1.198, 3.284, 2.386], [6.688, 1.472, 6.698], [0.581, 0.317, 10.129], [4.132, 9.961, 6.55], [4.411, 5.352, 6.447], [10.321, 5.945, 2.299], [5.81, 7.311, 0.484], [6.561, 9.654, 4.89], [1.36, 8.771, 6.937], [10.191, 6.319, 6.671], [1.418, 0.897, 7.32], [6.295, 4.33, 4.108], [9.288, 1.162, 8.141], [8.564, 8.29, 0.739], [9.526, 2.68, 0.655], [3.839, 0.676, 9.792], [7.072, 6.969, 6.046], [4.802, 2.609, 1.305], [9.153, 1.359, 5.257], [9.82, 8.589, 4.151], [6.563, 9.22, 8.797], [8.974, 4.428, 4.436], [3.53, 3.877, 3.687], [10.321, 3.68, 8.123], [2.885, 6.242, 1.469], [2.613, 8.668, 4.373], [8.049, 6.237, 8.807], [0.174, 8.292, 9.35], [5.675, 9.753, 1.842], [3.304, 8.53, 9.62], [1.367, 3.312, 5.325], [1.264, 0.441, 4.398], [2.376, 0.852, 1.81], [0.105, 5.634, 10.182], [7.551, 7.154, 3.176], [4.045, 2.612, 7.195], [9.667, 0.264, 2.101], [1.28, 8.699, 1.416], [7.034, 3.192, 9.084], [4.433, 1.26, 4.195], [4.857, 7.247, 3.904], [8.846, 9.096, 6.907], [4.925, 4.756, 9.678], [7.086, 0.801, 0.031], [7.082, 1.887, 3.115], [7.403, 4.189, 6.698], [7.703, 4.939, 1.164], [1.862, 2.888, 9.778], [2.575, 6.012, 8.781], [1.791, 6.0, 4.538]], "Zn": [[9.695, 4.565, 0.923], [2.244, 10.199, 5.937], [4.863, 1.255, 6.094], [0.471, 1.573, 1.477], [0.998, 6.841, 0.877], [1.897, 9.728, 2.93], [6.063, 0.239, 3.43], [2.707, 4.495, 2.083], [2.283, 9.947, 0.096], [7.913, 8.228, 4.822], [5.232, 2.949, 3.275], [8.527, 5.653, 6.014], [7.683, 5.235, 3.101], [10.122, 9.451, 0.55], [8.484, 4.292, 8.367], [1.339, 4.612, 9.017], [3.049, 2.228, 0.523], [7.423, 1.321, 8.682], [4.697, 8.821, 5.038], [5.225, 0.714, 0.72], [3.025, 7.001, 3.357], [10.397, 2.137, 9.523], [5.667, 5.91, 5.12], [7.488, 7.866, 7.732], [7.834, 0.01, 6.254], [9.955, 6.688, 8.601], [5.888, 7.811, 2.359], [2.95, 4.559, 5.58], [6.97, 9.311, 0.218], [9.895, 0.051, 3.999], [2.756, 1.871, 8.353], [8.203, 1.468, 1.541], [7.603, 6.636, 0.089], [9.299, 7.641, 2.467], [1.89, 7.713, 8.438]]}}, "run_times": ["r²SCAN response to a field in our DFT code, 4 runs (95 to 104 atoms): 30 to 38 s each on one H100."]}